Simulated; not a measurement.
{"formula": "SrHfO3", "space_group": "Pnma", "property": "relaxed structure and ground state", "method": {"name": "rev-vdW-DF2", "program": "VASP 6.6.1", "in_general": "The crystal is relaxed with density functional theory in VASP, a plane-wave PAW code, using rev-vdW-DF2, a nonlocal van der Waals functional, with spin. DFT starts from a learned potential's guess (PET-MAD or PET-OMat) where that lies near the starting structure, and from the starting structure too where the guess goes far. A few collinear magnetic orders are tried wherever a moment survives, and the relaxation keeps the starting symmetry unless such an order lowers it. All this is at 0 K, for perfectly ordered crystals, without zero-point energy, spin–orbit coupling or a Hubbard U. VASP gives the energies, forces and stresses, and our own optimiser moves the atoms and the cell, with the stress corrected for the finite cutoff."}, "values": {"volume_Å3_per_atom": 13.71, "density_g_per_cm3": 7.61, "formation_energy_eV_per_atom": -3.559, "band_gap_eV": 4.22, "least_direct_gap_eV": 4.22, "magnetic_order": "none"}, "structure": {"cell": {"a": 5.808, "b": 8.175, "c": 5.773}, "sites": [["Sr", "4c", 0.0286, 0.25, 0.494], ["Hf", "4a", 0, 0, 0], ["O", "4c", 0.4834, 0.25, 0.572], ["O", "8d", 0.2157, 0.5378, 0.7156]], "relaxed_in": "rev-vdW-DF2", "starting_structure": "a calculated one from the Materials Project", "before_relaxation": {"space_group": "Pnma", "cell": {"a": 5.777, "b": 8.141, "c": 5.761}, "sites": [["Sr", "4c", 0.0244, 0.25, 0.4948], ["Hf", "4a", 0, 0, 0], ["O", "4c", 0.4866, 0.25, 0.5663], ["O", "8d", 0.2193, 0.5348, 0.7193]]}}, "notes_on_the_results": {"notes": ["Relaxed SrHfO₃: space group Pnma, 20 atoms in the primitive cell, 13.71 Å³ per atom, 7.61 g/cm³", "Neighbours: Sr has 10 O at 2.52 to 3.28 Å [2 more O at 3.41 Å]. Hf has 6 O at 2.09 Å [HfO₆ octahedron]. O1 has 2 Hf at 2.09 Å (156° apart) and 4 Sr (2 at 2.52 to 2.68 and 2 at 3.20 to 3.28 Å). O2 has 2 Hf at 2.09 Å (157° apart) and 3 Sr (1 at 2.55, 1 at 2.79 and 1 at 2.89 Å). The shortest Sr–Hf distance is 3.42 Å.", "Formation energy: −3.559 eV per atom, from fcc Sr (space group Fm-3m), hcp Hf (space group P6_3/mmc) and O₂ molecules.", "Magnetism: no moments survive from a start with parallel spins.", "Band gap (rev-vdW-DF2): 4.22 eV, direct, at Γ."]}, "run_times": {"this_calculation": ["VASP, rev-vdW-DF2 single point, 2 runs (20 atoms): 57 s (24 k-points, spin-polarised, light settings) and 99 s (72 k-points) on 32 vCPUs (AMD EPYC).", "The learned potential PET-OMat, finite-difference Hessian to precondition DFT's relaxation (20 atoms): 9 s on 4 vCPUs (AMD EPYC).", "VASP, rev-vdW-DF2 relaxation (20 atoms, 24 k-points, 3 steps): 2.8 min on 32 vCPUs (AMD EPYC).", "VASP, rev-vdW-DF2 single point with band energies (20 atoms, 36 k-points, bands at 94 k-points): 3.2 min on 32 vCPUs (AMD EPYC).", "Together these used 4.6 vCPU-hours."]}}